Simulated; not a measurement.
{"formula": "NaSmS2", "space_group": "R-3m", "property": "band gap under pressure", "method": {"name": "r²SCAN, from cells of slightly less and more volume with the shape and atoms relaxed, at 0 K", "program": "our DFT code", "known_error": "In our tests of r²SCAN on nine mostly stiff crystals without moments, the gap's dE/d ln V was on average 1.0 eV from the measured one and its dE/dP 7 meV per GPa, though a soft crystal's error per GPa can be many times that; none of those tests used our PAW files with 4f in the core."}, "notes": ["With 4f held in the core, the band edges are those of the other electrons, and the real crystal may have a 4f level between them.", "The remaining notes are on the crystal's structure and ground state.", "Sm is calculated as trivalent, with its 4f electrons held in the core, so their moment and levels are left out. Its PAW file is pslibrary's, regenerated with an added f projector that was set by agreement with VASP.", "Sm's empty 4f level may really lie below the conduction band, and narrow the gap.", "The gap in r²SCAN is usually too narrow, unless a real 4f level lies inside it."], "caution": "The crystal's structure or ground state is in some doubt; see the notes after the results.", "structure": {"cell": {"a": 4.063, "c": 19.901}, "sites": [["Na", "3a", 0, 0, 0], ["Sm", "3b", 0, 0, 0.5], ["S", "6c", 0, 0, 0.2443]], "relaxed_in": "r²SCAN", "starting_structure": "a calculated one from the Materials Project"}, "values": {"gap_slope_with_pressure_meV_per_GPa": -45.5, "gap_slope_with_log_volume_eV": 2.05, "least_direct_gap_slope_with_log_volume_eV": 1.89, "hydrostatic_bulk_modulus_GPa": 45.1}, "ground_state": {"method": "r²SCAN", "program": "our DFT code", "energy_above_hull_meV_per_atom": 0, "band_gap_eV": 2.57, "magnetic_order_without_4f_moments": "none"}, "notes_on_the_results": {"notes": ["With 2% less and more volume (steps of 0.02 in ln V), and the shape and atoms relaxed, the pressure changes by +0.94 and −0.86 GPa, which is a bulk modulus of 45.1 GPa. Each 1% of volume changes a by 0.24% and c by 0.52%.", "The r²SCAN gap changes by −42 meV when squeezed and by +40 meV when stretched, so dE/d ln V is 2.05 eV and dE/dP is −45.5 meV per GPa.", "The least direct gap changes by −42 meV when squeezed and by +34 meV when stretched, so its dE/d ln V is 1.89 eV and its dE/dP is −41.9 meV per GPa.", "The remaining notes are on the crystal's structure and ground state.", "Learned potentials relaxed some other structures of this formula and put them higher, and DFT didn't calculate them, so one may still be lower."]}, "run_times": {"this_property": ["Our DFT code, r²SCAN relaxation in a fixed cell, 5 runs (4 atoms, 500 k-points): from 7 s (1 step) to 13 s (3 steps) on 4 vCPUs (AMD EPYC), summing to 50 s.", "Our DFT code, r²SCAN single point with band energies, 3 runs (4 atoms, 108 k-points, bands at 39 k-points): 5 to 6 s each on 4 vCPUs (AMD EPYC), summing to 17 s.", "Together these used 4.5 vCPU-minutes."]}}